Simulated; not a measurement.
{"formula": "Rb3DyBi2S6", "space_group": "C2/m", "property": "electric field gradients and quadrupole couplings", "method": {"name": "r²SCAN+rVV10", "program": "our DFT code", "known_error": "In our tests on 74 crystals, 83 quadrupole couplings of various elements lay typically 10% from the measured ones, and within 25% four times in five, though small ones can be far off."}, "notes": ["The gradients are for atoms at rest. Vzz is the tensor's principal value of largest size. A coupling is the size of eQVzz/h, for the isotope's tabulated quadrupole moment Q (Stone, IAEA, INDC(NDS)-0833, 2021, and for Bi arXiv:2503.19488). A site's number counts its element's sites in the structure's order. The gradients are calculated with harder PAW data than usual, which can change the gradients at elements other than Bi by about a tenth.", "Spin–orbit coupling is left out, which can move the gradients at and beside Bi. In our tests it moved some heavy elements' by next to nothing, and Bi's in Bi₂Se₃ by over half.", "Any hyperfine field from the 4f moments of Dy is left out.", "The remaining notes are on the crystal's structure and ground state.", "Dy is calculated as trivalent, with its 4f electrons held in the core, so their moment and levels are left out. Its PAW file is pslibrary's, regenerated with an added f projector that was set by agreement with VASP.", "Without spin–orbit coupling, the gap in r²SCAN+rVV10 of a compound of Pb, Bi or Po can be far wider than the real one, as it is in PbTe and Bi₂Te₃."], "values": {"sites": {"Rb1": {"Vzz_1e21_V_per_m2": -5.98, "asymmetry": 0.08, "isotope": "87Rb", "quadrupole_coupling_size_MHz": 19.3, "highest_NQR_line_MHz": 9.67}, "Rb2": {"Vzz_1e21_V_per_m2": -5.98, "asymmetry": 0.04, "isotope": "87Rb", "quadrupole_coupling_size_MHz": 19.3, "highest_NQR_line_MHz": 9.66}, "Dy": {"Vzz_1e21_V_per_m2": null}, "Bi": {"Vzz_1e21_V_per_m2": -1.07, "asymmetry": 0.06, "Vzz_axis": "at 56° to its shortest bond (to S)", "isotope": "209Bi", "quadrupole_coupling_size_MHz": 10.9, "highest_NQR_line_MHz": 1.81}, "S1": {"Vzz_1e21_V_per_m2": -5.54, "asymmetry": 0.1, "isotope": "33S", "quadrupole_coupling_size_MHz": 9.29, "highest_NQR_line_MHz": 4.65}, "S2": {"Vzz_1e21_V_per_m2": -5.52, "asymmetry": 0.13, "isotope": "33S", "quadrupole_coupling_size_MHz": 9.27, "highest_NQR_line_MHz": 4.65}}}, "structure": {"cell": {"a": 7.121, "b": 12.331, "c": 7.974, "beta": 107.32}, "sites": [["Rb", "2a", 0, 0, 0], ["Rb", "4g", 0, 0.3304, 0], ["Dy", "2d", 0, 0.5, 0.5], ["Bi", "4h", 0, 0.1664, 0.5], ["S", "4i", 0.2416, 0, 0.6999], ["S", "8j", 0.2288, 0.3374, 0.6988]], "relaxed_in": "r²SCAN+rVV10", "starting_structure": "a calculated one from the Alexandria database"}, "ground_state": {"method": "r²SCAN+rVV10", "program": "our DFT code", "energy_above_hull_meV_per_atom": 0, "magnetic_order_without_4f_moments": "none"}, "notes_on_the_results": {"notes": ["In 10²¹ V/m², Vzz comes out as +4.84 (asymmetry 0.08) at Dy. That isn't given as a value, since the 4f electrons are frozen as a round shell, which leaves out their own gradient.", "By Löwdin's projections, Bi's p orbital along the axis of Vzz holds 0.72 electrons, and the two across it 0.70 each on average. These counts move charge from anions to cations, so they compare only between sites with like neighbours, and to about 0.03 electron. In our tests an imbalance of under 0.2 electron followed the gradient poorly."]}, "run_times": {"this_property": ["Our DFT code, r²SCAN+rVV10 single point with electric field gradients (12 atoms, 108 k-points, 800 eV cutoff): 17 s on 16 vCPUs (AMD EPYC).", "Our DFT code, r²SCAN+rVV10 single point (12 atoms, 108 k-points): 8 s on 16 vCPUs (AMD EPYC).", "Together these used 6.7 vCPU-minutes."]}}